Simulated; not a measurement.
{"formula": "Mn3Al2Si3O12", "space_group": "Ia-3d", "property": "the elastic constants, and the bulk, shear and Young's moduli", "method": {"name": "small strains, starting from the crystal as relaxed in r²SCAN", "program": "VASP 6.6.1", "run_in": "r²SCAN", "as_run": ["VASP strained the relaxed crystal, in r²SCAN."], "in_general": "The cell is strained slightly along each independent direction, its atoms are relaxed, and the elastic constants are read from the stresses, in the ground state's own method and magnetic order. The moduli are Hill's means for a dense polycrystal at 0 K. They say how a perfect crystal gives at first, and nothing of when it yields or breaks. Our DFT code, VASP or ABINIT gives the forces and stresses, and our own scripts fit the constants to them. Outside our DFT code they also relax the atoms, and they correct VASP's stress for its cutoff."}, "notes": ["VASP strained the relaxed crystal, in r²SCAN."], "values": {"bulk_modulus_in_GPa": 179, "shear_modulus_in_GPa": 94, "Young's_modulus_in_GPa": 241}, "structure": {"cell": {"a": 11.609}, "sites": [["Mn", "24c", 0.125, 0, 0.25], ["Al", "16a", 0, 0, 0], ["Si", "24d", 0.375, 0, 0.25], ["O", "96h", 0.0349, 0.0476, 0.6522]], "relaxed_in": "r²SCAN", "starting_structure": "a measured one from the Crystallography Open Database"}, "notes_on_the_results": {"notes": ["Elastic constants in GPa (atoms relaxed under strains of about 1%, averaged over magnetic domains): C₁₁ = 309, C₁₂ = 114, C₄₄ = 92.5.", "A polycrystal, by Hill's mean: bulk modulus 179 GPa, shear modulus 94.4 GPa, Young's modulus 241 GPa, Poisson's ratio 0.28."]}, "run_times": {"this_calculation": ["The learned potential PET-OMat, finite-difference Hessian to precondition DFT's relaxation, 5 runs (80 atoms): 17 to 34 s each on 4 vCPUs (Intel Xeon), summing to 2.1 min.", "VASP, r²SCAN relaxation in a fixed cell for the elastic constants, 5 runs (80 atoms, 3×3×3 k-mesh, spin-polarised): from 74 min (3 steps) to 2.3 h (4 steps) on 32 vCPUs, summing to 9.2 h.", "Together these used 295 vCPU-hours."]}}